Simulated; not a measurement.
{"formula": "K5NpS6", "space_group": "C2/m", "property": "refractive index and optical absorption", "method": {"name": "r²SCAN+rVV10 by independent particles, moved to HSE06's gap, without excitons, local fields, phonons or spin–orbit coupling", "program": "dft", "known_error": "In our tests on 54 crystals with direct gaps over 1.2 eV, it missed the refractive index measured below the gap by 3% on average, while Abbe numbers were about a quarter too high, and absorption near the edge was often only half the measured."}, "notes": ["The onsets share the error of HSE06's gap. In our three tests on gaps that end in an empty f level, HSE06 without spin–orbit coupling lay 0 to 1.1 eV above the measured optical gap.", "Coordinates of k are in the reciprocal axes of the conventional cell.", "The remaining notes are on the crystal's structure and ground state.", "With spin–orbit coupling a gap in r²SCAN+rVV10 is usually too narrow, so it needn't be nearer the real one than the gap without."], "caution": "Some of these results are doubtful; see the notes after them.", "values": {"refractive_index_at_long_wavelengths": 2.19, "electronic_permittivity": 4.81, "refractive_index_at_589_nm": 2.63, "refractive_index_at_589_nm_by_polarisation": {"at 15° from a": 2.61, "at 35° from c": 2.63, "along b": 2.63}, "birefringence_at_long_wavelengths": 0.018, "birefringence_at_589_nm": 0.022, "abbe_number": null, "onset_of_direct_absorption_at_1_per_μm_eV": 1.96, "onset_above_band_gap_eV": 0.13, "onset_of_direct_absorption_at_10_per_μm_eV": 2.37, "direct_absorption_at_589_nm_per_μm": 0.35, "efficiency_of_an_ideal_solar_cell_0.5_μm_thick_by_direct_absorption_percent": 15.8}, "structure": {"cell": {"a": 7.58, "b": 12.957, "c": 7.393, "beta": 110.25}, "sites": [["K", "2a", 0, 0, 0], ["K", "4g", 0, 0.3223, 0], ["K", "4h", 0, 0.1647, 0.5], ["Np", "2d", 0, 0.5, 0.5], ["S", "4i", 0.3033, 0, 0.7095], ["S", "8j", 0.2069, 0.3622, 0.71]], "relaxed_in": "r²SCAN+rVV10", "starting_structure": "a calculated one from the Alexandria database"}, "ground_state": {"method": "r²SCAN+rVV10", "program": "dft", "energy_above_hull_meV_per_atom": 122, "magnetic_order": "none"}, "notes_on_the_results": {"notes": ["Every transition is moved up by 1.27 eV, which makes the least direct gap 1.83 eV, as in HSE06. That is also its band gap.", "The transition across r²SCAN+rVV10's least direct gap, at the zone-boundary point k = (0.5, 0.5, −0.5), is forbidden or nearly so: its Kane energy 2|p|²/m is under 0.01 eV. No transition at that point up to 3.0 eV higher has a mean Kane energy of 1 eV.", "Some polarisation reaches 1 per μm at 1.92 eV, but from 2.02 to 2.30 eV none does, and only at 2.34 eV do they all. The first polarisation lies at 29° from a and the last at 35° from a, 64° apart. In between, the strongest absorption falls back to 0.00 per μm, at 2.22 eV.", "Up to 9 eV, the mean ε₂, smoothed by 0.1 eV, has 5 peaks, of which the lowest in energy and the most prominent are 8.2 at 2.5 eV, 3.7 at 3.3 eV, 4.4 at 4.5 eV and 9.1 at 5.3 eV.", "Light of 589 nm lies above the direct gap, so the index there is the real part of a complex one, which we haven't tested and which can change fast with the wavelength. The mean index doesn't rise from 656 nm to 486, where it is 2.49 and 2.33, so it has no Abbe number.", "Sunlight (AM1.5G) offers 18.8 mA/cm² above the band gap of 1.83 eV, of which a film 500 nm thick on a mirror, with no reflection at its front, absorbs 11.3. With only the radiative loss of a perfect absorber with that gap, a film's efficiency would be 15.8%. That is as uncertain as the absorption near the edge.", "The shift exceeds the gap that it corrects, so the strength of the absorption near the edge is uncertain. With an empty 5f shell, the real absorption can begin far under HSE06's gap. UO₃'s begins about 1 eV under it (Wei et al., Chem. Sci. 16, 6744, 2025), and uranyl salts absorb from 2.5 eV (Skrodzki et al., Sci. Rep. 8, 11629, 2018), though our HSE06 gives UO₂F₂ a gap of 5.0 eV. If p, d or f levels of Np form a band edge, spin–orbit coupling mixes them, which can brighten a weak or forbidden transition, though not one that parity forbids, and can shrink the spread between polarisations. r²SCAN+rVV10 misplaces the f levels of Np, so the transitions from or to them are unreliable.", "Spin–orbit coupling, which is left out, narrows the least direct gap by 0.30 eV, and may move the onsets by as much. The absorption at 589 nm could then be much stronger. A solar cell's efficiency could be far from this one.", "A weaker band lies below the main absorption, and the onset at 1 per μm may be either's.", "The remaining notes are on the crystal's structure and ground state.", "At its size, the gap in r²SCAN+rVV10 is typically 20 to 40% too narrow, by our tests, and can be under half the real one."]}, "run_times": {"this_property": ["HSE06 single point with band energies (12 atoms, 60 k-points, bands at 4 k-points): 1.9 min on 32 vCPUs (Intel Xeon).", "r²SCAN+rVV10 single point with independent-particle optics, 2 runs (12 atoms, 96 k-points): 22 s (1 k-point for the optics, 31 empty bands) and 5.2 min (73 empty bands, k·p interpolation between the k-points) on 16 vCPUs (Intel Xeon).", "Together these used 2.5 vCPU-hours."]}}